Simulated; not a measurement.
{"formula": "Mg3Pt", "space_group": "P6_3/mmc", "property": "phonon-limited electrical resistivity", "method": {"name": "An attempt at harmonic phonons and their coupling to the electrons by linear response in r²SCAN, without spin–orbit coupling", "program": "dft", "known_error": "In our tests, several metals that have been made had an imaginary phonon in PBEsol, and of the 48 that didn't, three had one in r²SCAN."}, "notes": ["The remaining notes are on the crystal's structure and ground state.", "A real form can lie above another if it is made at high pressure or temperature. DFT can also misrank two forms, as r²SCAN puts rutile above anatase, and hcp Co above bcc."], "caution": "The crystal's structure or ground state is in some doubt; see the notes after the results.", "values": {"resistivity_300K_microohm_cm": null}, "structure": {"cell": {"a": 4.594, "c": 8.281}, "sites": [["Mg", "2b", 0, 0, 0.25], ["Mg", "4f", "1/3", "2/3", 0.5771], ["Pt", "2c", "1/3", "2/3", 0.25]], "relaxed_in": "r²SCAN", "starting_structure": "a calculated one from the Materials Project"}, "ground_state": {"method": "r²SCAN", "program": "dft", "energy_above_hull_meV_per_atom": 17, "magnetic_order": "none"}, "notes_on_the_results": {"notes": ["No value is given. In r²SCAN it has an imaginary harmonic phonon, of 4.3i meV at q = (0.33, 0, 0) in the reciprocal axes of the cell that is given. The crystal may distort, or be held by its atoms' own motion, or the functional may be wrong. A mode this small can also come from too few k-points. In that phonon, Mg has 96% of the atoms' mean square displacement. That displacement is 63% along c and 37% in the plane of a and b. Of the mean square motion between Mg and its nearest neighbours (Pt and Mg), 1% is along the bonds and the rest across them. The run stops at the first phonon past about 2.5i meV, so any that it hadn't reached may be more strongly imaginary. Spin–orbit coupling is left out, which may matter with Pt.", "The remaining notes are on the crystal's structure and ground state.", "The crystal lies 17 meV per atom above another structure of this formula, one from the Materials Project in space group P6_3cm."]}, "run_times": {"this_property": ["r²SCAN single point, 2 runs (8 atoms): 5 s (75 k-points) and 12 s (726 k-points) on 4 vCPUs (AMD EPYC).", "r²SCAN relaxation (8 atoms, 320 k-points, 4 steps): 12 s on 4 vCPUs (AMD EPYC).", "r²SCAN DFPT electron–phonon coupling with its ground state, Boltzmann resistivity and Eliashberg equations, stopped early after an imaginary phonon (8 atoms, 144 k-points, 18-point q-mesh): 4.5 min on 60 vCPUs (AMD EPYC).", "Together these used 4.5 vCPU-hours."]}}